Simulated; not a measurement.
{"title": "CHF₃ breaking its C–F bond, on bare Nb(110)", "sort": "an etchant's dissociation", "process": "chemical etching, by neutral molecules or atoms in a vacuum, with no ions, light or solvent", "equation": "the surface + CHF₃(g) → CHF (on 4 Nb) + 2 F (each on 3 Nb)", "notation": "A star marks an atom that is bound to the rest of the solid, a dot a dangling bond, and (g) one molecule or atom in the gas.", "surface": "bare Nb(110).", "molecules": ["CHF₃, trifluoromethane"], "series": [{"series": "A molecule breaks one of its bonds on a bare surface (the surface: bare Nb(110))", "what_changes": "the etchant", "here": "CHF₃"}, {"series": "A molecule breaks one of its bonds on a bare surface (the etchant: CHF₃)", "what_changes": "the surface and its site", "here": "bare Nb(110)"}], "method": {"slab": "The slab was cut from the bulk crystal, with 4 atomic layers. The lowest 2 are held at the bulk's places. For this record DFT relaxed all but the 32 held atoms of the slab's 64 (Nb₆₄), in a periodic cell of 11.41 by 11.41 Å at 109° (1.23 nm²) that is 25 Å high.", "dft": "Plane-wave PAW DFT, with a cutoff of 570 eV (around which the plane waves fade out), a 3×3 mesh of k-points centred on Γ, Gaussian smearing of 0.2 eV and a dipole correction. Each gas is one molecule in a box, at the same cutoff. Structures were converged on r²SCAN+rVV10's own forces, to 0.03 eV/Å unless a doubt says otherwise, by our optimiser, in which a learned potential only chooses the next point. Each energy is then a single point with a search for lower electronic states, magnetic ones included. The values in rev-vdW-DF2 and RPBE are such single points on r²SCAN+rVV10's structures, and not those methods' own minima or saddles. RPBE has no dispersion term, so can put a state that dispersion binds, as it does a large adsorbed molecule, far too high.", "search": "Paths were searched with the potential PET-MAD (PET-MAD-S 1.6, learned from r²SCAN without spin), with D3(BJ) added. From 3 choices of reacting atoms it relaxed 112 poses with the bonds half made, tried to climb from 20 of them to saddles, and drove the bonds from 10 other starts, and found 11 paths, repeats included. The choices were of these sorts: with only F drawn to Nb; with F drawn to Nb and C to Nb. 3 of the lowest paths were then tried in DFT. The record gives one that runs downhill from the gas if there is one, and otherwise the lowest, preferring those without side reactions. Each saddle has a negative curvature in DFT, and was followed down on both sides. A lower path, or another reaction altogether, may exist. Any barrier between the gas and the path's start wasn't searched for in DFT. Beside those counts, a second search from 40 new starts, with another learned potential, offered DFT no further path. The lowest product was sought from poses of the whole gas, and then by 384 relaxations in another learned potential, with the fragments set down at random sites or as in like cases' products. DFT relaxed 4 of the forms that those searches gave. The times that are listed leave out those searches' runs on the potentials.", "zero_point_terms": "They are harmonic, from the vibrations of 7 atoms at and around the reacting bonds, with all the others held.", "warnings": "The optimiser's points go through the program's interface for dynamics, which can warn of a trajectory's energy whenever the search jumps to an unrelated structure. A real change of electronic state at a given structure shows against its single point, and is then listed as a doubt."}, "known_errors": ["This sort of step hasn't been checked against measurements. Where 17 saddles from the same search were set against experiments, mostly for small molecules on silicon and metals, r²SCAN+rVV10's energy from the gas was off by 0.38 eV on average (70% of their mean size), and too low in 16. In a related check of 14 measured bonds of H, O, Cl and I atoms to metals, r²SCAN+rVV10 overbound by a mean 12% (28% in the four with a halogen), where RPBE erred by 5%.", "In a random 44 steps with a whole barrier, a harder search from another seed moved that by a mean 0.04 eV (3%), and lowered no highest saddle by over 0.05 eV, but in two it found only a barrier 0.3 or 0.5 eV (5 or 48%) higher. Of eight with a partial or stray path, it lowered one by 1.05 eV (75% of those barriers' mean). Of 11 with no barrier, it gave a saddle in one. ", "Energies are electronic ones, extrapolated to no smearing, with no zero-point, thermal or entropy terms and no spin–orbit coupling. They hold for this slab and coverage, and the slab's size wasn't varied for this case."], "doubts": ["Some of these results are doubtful; see the notes after them."], "reacting_bonds": {"mechanism_searched": "One C–F bond parts. The halves were drawn towards open atoms of the surface, but are free to end anywhere, or to part further.", "site_and_mechanism": "with F drawn to Nb and C to Nb", "bonds_to_break": ["F67–C65"], "pairs_that_the_search_drew_together": ["Nb49–F67", "Nb50–C65"]}, "outcome": "One saddle was found on the path. The lowest product found with no other bond of the gas parted is CHF₂ (on 3 Nb) + F (on 3 Nb).", "values": [{"quantity": "barrier", "definition": "The energy of the saddle less that of the path's start.", "eV": {"r²SCAN+rVV10": 0.61, "rev-vdW-DF2": 0.62, "RPBE": 0.86}, "agreement": "The slab's 2 methods with dispersion span 0.01 eV, or 2% of r²SCAN+rVV10's value.", "zero_point_term_to_add_eV": {"r²SCAN+rVV10": -0.08}}, {"quantity": "saddle's energy from the gas", "definition": "The energy of the saddle less that of the reactants apart. It's negative where the saddle lies below the gas's level.", "eV": {"r²SCAN+rVV10": 0.4, "rev-vdW-DF2": 0.5, "RPBE": 1.05}, "agreement": "The slab's 2 methods with dispersion agree on the sign, and span 0.10 eV, or 25% of r²SCAN+rVV10's value. RPBE, without dispersion, has the same sign as r²SCAN+rVV10.", "zero_point_term_to_add_eV": {"r²SCAN+rVV10": -0.07}}, {"quantity": "reverse barrier", "definition": "The energy of the saddle less that of the path's end.", "eV": {"r²SCAN+rVV10": 5.79, "rev-vdW-DF2": 5.26, "RPBE": 4.84}, "agreement": "The slab's 2 methods with dispersion span 0.53 eV, or 9% of r²SCAN+rVV10's value.", "zero_point_term_to_add_eV": {"r²SCAN+rVV10": 0.12}}, {"quantity": "largest rise", "definition": "Each method's own largest rise from one state to a later one, between the reactants and the products, among the states that it calculated. In r²SCAN+rVV10 it's from the path's start to the saddle.", "eV": {"r²SCAN+rVV10": 0.61, "rev-vdW-DF2": 0.62, "RPBE": 1.05}, "agreement": "The slab's 2 methods with dispersion span 0.01 eV, or 2% of r²SCAN+rVV10's value.", "zero_point_term_to_add_eV": {"r²SCAN+rVV10": -0.08}}, {"quantity": "adsorption energy", "definition": "The energy of the path's start less that of the reactants apart. It's negative where the gas binds, before it reacts. Only places near the reacting sites were searched.", "eV": {"r²SCAN+rVV10": -0.21, "rev-vdW-DF2": -0.12, "RPBE": 0.19}, "agreement": "The slab's 2 methods with dispersion agree on the sign, and span 0.09 eV, or 43% of r²SCAN+rVV10's value. RPBE, without dispersion, has the opposite sign to r²SCAN+rVV10.", "zero_point_term_to_add_eV": {"r²SCAN+rVV10": 0.01}}, {"quantity": "reaction energy", "definition": "The energy of the path's end less that of the reactants apart. It's negative where the step releases energy. The product is the minimum in which this path ends, and may not be the lowest.", "eV": {"r²SCAN+rVV10": -5.4, "rev-vdW-DF2": -4.76, "RPBE": -3.79}, "agreement": "The slab's 2 methods with dispersion agree on the sign, and span 0.64 eV, or 12% of r²SCAN+rVV10's value. RPBE, without dispersion, has the same sign as r²SCAN+rVV10.", "zero_point_term_to_add_eV": {"r²SCAN+rVV10": -0.19}}, {"quantity": "reaction energy to the lowest product found, with no further reaction", "definition": "The energy of the same bond's splitting, to the lowest product of a separate search over sites and conformers, which a learned potential proposed and DFT relaxed. No path to that product was calculated. This case's series take this value. In it C65 is bonded to H66, F68, F69, Nb49 and Nb50; F67 is bonded to Nb64, Nb52 and Nb49. The path's own product is lower, but has reacted further.", "eV": {"r²SCAN+rVV10": -2.95, "rev-vdW-DF2": -2.49, "RPBE": -1.58}, "agreement": "The slab's 2 methods with dispersion agree on the sign, and span 0.46 eV, or 16% of r²SCAN+rVV10's value. RPBE, without dispersion, has the same sign as r²SCAN+rVV10."}], "rate_constants": {"about": "log₁₀ of rates in s⁻¹ over one saddle at one site, by harmonic transition-state theory. Each takes its method's energies, and r²SCAN+rVV10's quantum vibrations of the atoms that the zero-point terms cover, with those under 50 cm⁻¹ raised to that. The spread is that of the methods with dispersion. It isn't the whole error, since tunnelling, other paths, anharmonic motion and the other atoms' entropy are left out. None is given where a barrier is too low for the theory, or from a molecule that the method binds by under 3kT. They haven't been checked against measurements, and aren't rates of growth or etching.", "tables": [{"of": "From the gas over the saddle. It's for a free site and an ideal gas at 1 Torr, and holds while adsorbed molecules mostly desorb again. None is given where they would mostly fill the site.", "rates": [{"celsius": 25, "log10_per_second": {"r²SCAN+rVV10": -3.9, "rev-vdW-DF2": -5.7, "RPBE": -14.9}, "spread_in_decades": 1.8}, {"celsius": 250, "log10_per_second": {"r²SCAN+rVV10": -1.0, "rev-vdW-DF2": -2.0, "RPBE": -7.3}, "spread_in_decades": 1.0}, {"celsius": 600, "log10_per_second": {"r²SCAN+rVV10": 0.8, "rev-vdW-DF2": 0.2, "RPBE": -2.9}, "spread_in_decades": 0.6}]}, {"of": "From the path's start over the saddle. The molecule can desorb instead, so this doesn't rank gases by how readily they react.", "rates": [{"celsius": 25, "log10_per_second": {"r²SCAN+rVV10": 3.2, "rev-vdW-DF2": 2.9, "RPBE": null}, "spread_in_decades": 0.3}, {"celsius": 250, "log10_per_second": {"r²SCAN+rVV10": 7.2, "rev-vdW-DF2": null, "RPBE": null}}]}, {"of": "Backwards from the path's end over the saddle.", "rates": [{"celsius": 25, "log10_per_second": {"r²SCAN+rVV10": -85.9, "rev-vdW-DF2": -76.9, "RPBE": -69.8}, "spread_in_decades": 9.0}, {"celsius": 250, "log10_per_second": {"r²SCAN+rVV10": -42.7, "rev-vdW-DF2": -37.6, "RPBE": -33.6}, "spread_in_decades": 5.1}, {"celsius": 600, "log10_per_second": {"r²SCAN+rVV10": -19.9, "rev-vdW-DF2": -16.8, "RPBE": -14.4}, "spread_in_decades": 3.1}]}]}, "states": {"about": "All of these are r²SCAN+rVV10's, unless a key names another method. An atom's number is its place in the cell, and a bonded neighbour is any atom within about 1.3 times the sum of the covalent radii, which at a saddle can be a mere contact. Energies count from the surface before the step, with any arriving gas far away. An imaginary wavenumber is from DFT's curvature along a direction that the optimiser's model gave, so its size is a lower limit. Stiff vibrations are the harmonic ones above 1300 cm⁻¹, of the atoms around the reacting bonds alone. Atoms' moments are Hirshfeld's. Where a molecule has no bound empty level, its LUMO is a state of its box. A d band's centre is taken from 10 eV below the Fermi level to 5 eV above. The dipole is the whole cell's, and is positive where its positive end is on top.", "in_order": [{"state": "the surface before the step", "is": "a minimum", "bonded_neighbours_Å": {"Nb49": "10 Nb at 2.77 to 3.29", "Nb50": "10 Nb at 2.78 to 3.29"}, "bader_charges_e": {"Nb49": -0.11, "Nb50": -0.11}, "work_function_eV": 4.67, "d_band_centres_from_the_fermi_level_eV": {"Nb49": 0.74, "Nb50": 0.74}, "dipole_e_Å": 0.04}, {"state": "the arriving gas", "is": "a molecule of CHF₃", "lengths_Å": {"F67–C65": 1.34}, "stiff_vibrations_per_cm": [1378, 1383, 3103], "bonded_neighbours_Å": {"C65": "H66 1.09, F68 1.34, F67 1.34, F69 1.34", "F67": "C65 1.34"}, "bader_charges_e": {"C65": 1.93, "F67": -0.67}, "homo_lumo_gap_eV": {"r²SCAN+rVV10": 9.86}}, {"state": "the path's start", "is": "a minimum", "energy_eV": -0.21, "lengths_Å": {"F67–C65": 1.37, "Nb49–F67": 3.91, "Nb50–C65": 3.68}, "stiff_vibrations_per_cm": [1354, 1384, 3083], "bonded_neighbours_Å": {"Nb49": "10 Nb at 2.76 to 3.31", "Nb50": "10 Nb at 2.82 to 3.30", "C65": "H66 1.09, F69 1.33, F68 1.33, F67 1.37", "F67": "C65 1.37"}, "bader_charges_e": {"Nb49": -0.1, "Nb50": 0.03, "C65": 1.89, "F67": -0.71, "sum over the atoms from the gas": -0.07}, "work_function_eV": 4.57, "dipole_e_Å": 0.1}, {"state": "the saddle", "is": "a saddle", "energy_eV": 0.4, "lengths_Å": {"F67–C65": 1.79, "Nb49–F67": 2.45, "Nb50–C65": 3.5}, "imaginary_wavenumber_per_cm": 713, "stiff_vibrations_per_cm": [1397, 3115], "bonded_neighbours_Å": {"Nb49": "F67 2.45, 10 Nb at 2.77 to 3.33", "Nb50": "F67 2.35, 10 Nb at 2.76 to 3.31", "C65": "H66 1.09, F68 1.29, F69 1.29, F67 1.79", "F67": "C65 1.79, Nb50 2.35, Nb49 2.45, Nb54 2.52"}, "bader_charges_e": {"Nb49": 0.04, "Nb50": 0.03, "C65": 1.62, "F67": -0.72, "sum over the atoms from the gas": -0.27}, "moments_muB": {"cell": 0.29, "Nb49": 0.05, "Nb50": 0.0, "C65": 0.14, "F67": 0.01}, "work_function_eV": 3.97, "dipole_e_Å": 0.51, "other_bonds_since_the_reactants": "Nb54–F67 formed"}, {"state": "the path's end", "is": "a minimum", "energy_eV": -5.4, "lengths_Å": {"F67–C65": 3.93, "Nb49–F67": 2.26, "Nb50–C65": 2.54}, "stiff_vibrations_per_cm": [1421, 1740], "bonded_neighbours_Å": {"Nb49": "F68 2.24, F67 2.26, 10 Nb at 2.80 to 3.33", "Nb50": "F67 2.19, C65 2.54, 10 Nb at 2.75 to 3.43", "C65": "H66 1.22, F69 1.39, Nb51 2.17, Nb62 2.23, Nb50 2.54, Nb63 2.68", "F67": "Nb50 2.19, Nb49 2.26, Nb54 2.27"}, "bader_charges_e": {"Nb49": 0.45, "Nb50": 0.47, "C65": -0.31, "F67": -0.79, "sum over the atoms from the gas": -2.69}, "work_function_eV": 4.75, "dipole_e_Å": -0.03, "other_bonds_since_the_reactants": "Nb49–F68, Nb50–F67, Nb51–C65, Nb54–F67, Nb61–F68, Nb62–C65, Nb62–H66, Nb63–C65 and 2 more formed, and C65–F68 parted"}]}, "structures": {"about": "Positions in Å of the reacting groups and the atoms that hold them, with the vacuum along +z. The minima and saddles are r²SCAN+rVV10's. The slab is periodic in its plane, so two bonded atoms may be printed a cell apart.", "the path's start": "Nb49 3.82 5.37 12.89; Nb50 2.84 8.08 12.97; Nb51 1.90 10.76 12.89; Nb54 5.73 8.06 12.89; Nb61 0.94 5.39 12.88; Nb62 -0.01 8.07 12.88; Nb63 -0.96 10.77 12.90; Nb64 1.91 2.68 12.90; C65 1.96 8.00 16.54; H66 1.09 8.49 16.08; F67 3.00 8.01 15.65; F68 1.71 6.74 16.85; F69 2.37 8.65 17.62", "the saddle": "Nb49 3.84 5.33 12.93; Nb50 2.77 8.13 12.90; Nb51 1.89 10.76 12.91; Nb54 5.77 8.05 12.93; Nb61 0.91 5.40 12.88; Nb62 0.00 8.08 12.91; Nb63 -0.98 10.79 12.90; Nb64 1.93 2.70 12.90; C65 3.51 7.40 16.24; H66 2.64 8.01 16.04; F67 4.09 7.14 14.57; F68 3.33 6.19 16.64; F69 4.54 7.97 16.78", "the path's end": "Nb49 3.91 5.33 12.96; Nb50 2.70 8.20 12.99; Nb51 1.91 10.83 12.92; Nb54 5.69 8.01 12.96; Nb61 0.83 5.42 12.90; Nb62 -0.06 8.03 12.92; Nb63 -0.98 10.82 12.98; Nb64 1.93 2.74 12.97; C65 0.93 9.47 14.30; H66 -0.27 9.31 14.43; F67 4.09 7.13 14.31; F68 2.29 4.55 14.30; F69 1.31 9.53 15.64"}, "notes_on_the_results": {"doubts": ["By the path's end, C65–F68 parted too. The search didn't ask for that, and the energies include it."]}, "run_times": ["search for the step's paths with the learned potential PET-MAD and D3(BJ) (69 atoms): 2,211 s on 16 vCPUs (AMD EPYC).", "starts for a second search with the learned potential PET-MAD and D3(BJ) (69 atoms): 181 s on 8 vCPUs (AMD EPYC).", "searches for saddles and their ends with a learned potential, and not DFT (69 atoms): 98 s on one shared H100.", "r²SCAN+rVV10 relaxation, with the learned potential PET-MAD choosing the steps, 6 runs (64 to 69 atoms): 190 to 1,392 s each on 16 vCPUs (AMD EPYC 9755, Intel Xeon, Intel Xeon 6975P-C, Intel Xeon Platinum 8259CL).", "r²SCAN+rVV10 single point, with a search for lower electronic states, 9 runs (64 to 69 atoms): 893 to 2,674 s each on 16 vCPUs (AMD EPYC, AMD EPYC 9755, Intel Xeon).", "r²SCAN+rVV10 relaxation of a molecule in the DFT code, with the learned potential PET-MAD choosing the steps (5 atoms): 20 s on 8 vCPUs (AMD EPYC).", "r²SCAN+rVV10 single point of a molecule in the DFT code, with a search for lower electronic states (5 atoms): 22 s on 8 vCPUs (AMD EPYC).", "r²SCAN+rVV10 search for saddles and their ends in the DFT code, with the learned potential PET-MAD choosing the steps (69 atoms): 9,495 s on 16 vCPUs (Intel Xeon).", "r²SCAN+rVV10 search for saddles and their ends in the DFT code, with the learned potential PET-MAD choosing the steps (69 atoms): 16,799 s on 32 vCPUs (Intel Xeon).", "r²SCAN+rVV10 single point, with a search for lower electronic states, 3 runs (69 atoms): 559 to 1,263 s each on 32 vCPUs (Intel Xeon).", "rev-vdW-DF2 single point, with a search for lower electronic states, 2 runs (64 to 69 atoms): 442 to 584 s each on 16 vCPUs (AMD EPYC, Intel Xeon 6975P-C).", "RPBE single point, with a search for lower electronic states, 2 runs (64 to 69 atoms): 439 to 597 s each on 16 vCPUs (AMD EPYC, Intel Xeon 6975P-C).", "rev-vdW-DF2 single point of a molecule in the DFT code, with a search for lower electronic states (5 atoms): 11 s on 8 vCPUs (AMD EPYC).", "RPBE single point of a molecule in the DFT code, with a search for lower electronic states (5 atoms): 7 s on 8 vCPUs (AMD EPYC).", "rev-vdW-DF2 single points on 3 structures in the DFT code, with a search for lower electronic states (69 atoms): 556 s on 32 vCPUs (AMD EPYC).", "RPBE single points on 3 structures in the DFT code, with a search for lower electronic states (69 atoms): 941 s on 32 vCPUs (AMD EPYC).", "r²SCAN+rVV10 force constants by finite differences in the DFT code, 3 runs (64 to 69 atoms): 1,016 to 2,466 s each on 16 vCPUs (Intel Xeon).", "r²SCAN+rVV10 force constants by finite differences in the DFT code (5 atoms): 59 s on 8 vCPUs (AMD EPYC).", "r²SCAN+rVV10 force constants by finite differences in the DFT code (69 atoms): 7,202 s on 32 vCPUs (Intel Xeon)."]}